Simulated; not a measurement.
{"formula": "Mg5Pd6Zn", "space_group": "Immm", "property": "Bader charges", "method": {"name": "r²SCAN, with Bader's analysis of the density", "program": "our DFT code", "known_error": "In our tests on over 100 crystals, our DFT code's and VASP's mean charges of an element differed by 0.01 e in the median, and by about 0.3 e at most, in perchlorates, where our DFT code's match a calculation with all the electrons."}, "notes": ["Sites are numbered by element in the order of the structure's list, and are given only where an element's atoms differ by 0.05 e or more.", "A Bader charge is not an oxidation state: in a salt it's usually smaller, and in an alloy it also counts how the atoms share the space.", "Our own script averages the atoms' charges, and gives any maximum of the density on a bond between two like atoms of a non-metal or metalloid to those atoms.", "Electrons between the atoms, as in an electride, count as an atom's unless the density has a maximum there."], "structure": {"cell": {"a": 4.439, "b": 6.216, "c": 13.322}, "sites": [["Mg", "2a", 0, 0, 0], ["Mg", "4i", 0, 0, 0.3316], ["Mg", "4j", 0.5, 0, 0.1659], ["Pd", "4h", 0, 0.2423, 0.5], ["Pd", "8l", 0, 0.2542, 0.1639], ["Zn", "2d", 0.5, 0, 0.5]], "relaxed_in": "r²SCAN", "starting_structure": "a calculated one from the Alexandria database"}, "values": {"mean_charges_e": {"Mg": 1.59, "Pd": -1.38, "Zn": 0.32}, "charges_of_unlike_sites_e": {"Pd1": -1.25, "Pd2": -1.44}, "mean_basin_volumes_Å3": {"Mg": 5.4, "Pd": 24.0, "Zn": 12.6}}, "ground_state": {"method": "r²SCAN", "program": "our DFT code", "energy_above_hull_meV_per_atom": 5, "magnetic_order": "none"}, "run_times": {"this_property": ["Our DFT code, r²SCAN single point with Bader charges (12 atoms, 480 k-points): 25 s on 4 vCPUs (AMD EPYC)."]}}